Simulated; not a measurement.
{"molecule": "Rh(OMe)", "what": "The cross section and rate for the ionisation of methoxorhodium by electrons, with its polarisability, in the gas", "formula": "CH3ORh", "ligands": {"OMe": "methoxo"}, "about": "Each species is calculated as one molecule in vacuum, in its lowest form found. Molecules are chosen to fill series, and some have never been made.", "series": ["The ions of M(OMe), in the gas", "The ions of RhX, in the gas", "The ions of Rh(OMe)ₙ, in the gas"], "method": {"structure": "The lowest form found of the neutral, a triplet, from starts that the learned potential OrbMol-v2 proposed. It was relaxed in ωB97X-D3(BJ), in PySCF.", "cross_section": "The binary-encounter-Bethe (BEB) model of Kim and Rudd (Phys. Rev. A 50, 3954), a formula with no fitted constant, on the binding and kinetic energies of Hartree–Fock orbitals from PySCF 2.15.1. Those are in def2-TZVP. The level with the largest share (72%) of the orbital that ωB97X-D3(BJ)'s ion lacks is moved to ωB97M-V's vertical ionisation energy, as is any that lies above that, and the others keep Hartree–Fock's energies, which are often too deep. The rates depend strongly on those levels, so they're rougher than the peak. It's the total over all the ions that a collision gives, but leaves out excitation followed by autoionisation. Orbitals of like energies are listed together. Atoms beyond Ne have that basis uncontracted, and SBKJC core potentials, after Huo and Kim (Chem. Phys. Lett. 319, 576). Ionisation from those cores is left out.", "on_G₀W₀'s_levels": "The same sum, on ωB97X-D3(BJ)'s orbitals in that basis, with their binding energies from PySCF's G₀W₀ (density-fitted, by analytic continuation), and with no level moved. Each estimates a band of the photoelectron spectrum, without spin–orbit coupling, though beyond about 20 eV a real band often breaks up into satellites. Levels that DFT puts deeper than 40 eV only keep DFT's energies, and are marked so. A level's make-up is Löwdin's, in the free atoms' orbitals. Each spin has levels of its own, which only roughly stand for the ion's multiplets.", "dipole_and_polarisability": "ωB97M-V without its VV10 term, in PySCF, with all electrons in x2c-TZVPPall and diffuse functions. The polarisability is the electronic part alone, from the dipole in small static fields."}, "checks_against_measurements": ["On 1 measured peak cross section of a transition metal's compound, BEB on Hartree–Fock's levels is off by 0.30 Å² (2.0%), but that is too few to judge. BEB on G₀W₀'s levels is off by 9.7%.", "The rates, and the cross sections away from the peak, aren't checked.", "On 23 measured first photoelectron bands of transition metals' compounds (mostly closed shells), G₀W₀ is off by a mean of 0.25 eV (2.6%) and at most 0.7 eV, which passes the limit of 5% that was set beforehand. Their deeper levels aren't checked.", "On 16 measured polarisabilities (of hydrides, halides, three metallocenes and OsO4), ωB97M-V is off by a mean of 0.31 Å³ (3.6%), which passes the limit of 6% that was set beforehand, as do its trends. It had no case like this one, so this counts as unchecked."], "vertical_ionisation_energy_eV": {"ωB97M-V": 7.97, "PBE0-D3(BJ)": 7.79, "r²SCAN-D4": 7.7, "B2GP-PLYP-D3(BJ)": 8.05, "CCSD(T)": 7.97}, "Hartree–Fock_orbitals_[binding_eV,kinetic_eV,electrons]": [[8.9, 60.2, 1], [9.1, 65.0, 1, "moved to the ionisation energy"], [9.8, 63.3, 1], [9.9, 51.9, 1], [10.2, 73.5, 2], [11.2, 73.3, 1], [11.5, 58.3, 1], [11.8, 73.6, 2], [13.0, 62.1, 1], [13.4, 64.1, 1], [14.9, 50.5, 1], [15.2, 30.7, 1], [15.2, 48.4, 1], [15.7, 37.4, 2], [16.1, 44.3, 1], [23.3, 42.4, 2], [33.8, 69.7, 2], [61.4, 65.0, 3], [65.6, 64.7, 3], [99.2, 43.2, 1], [102.5, 42.9, 1], [305.5, 436.0, 2], [556.9, 794.5, 2]], "BEB_cross_section_Å²": {"8 eV": 0.002, "10 eV": 0.212, "12 eV": 0.824, "15 eV": 2.06, "20 eV": 4.34, "30 eV": 7.43, "50 eV": 10.0, "70 eV": 10.7, "100 eV": 10.6, "200 eV": 8.78, "500 eV": 5.36, "1000 eV": 3.3}, "its_peak": {"eV": 80, "Å²": 10.7}, "BEB_rate_coefficient_for_Maxwellian_electrons_m³_per_s": {"kT = 2 eV": {"value": 4.3e-16, "with_the_methods'_highest_and_lowest_ionisation_energies": [4.2e-16, 4.6e-16]}, "kT = 3 eV": {"value": 2.9e-15, "with_the_methods'_highest_and_lowest_ionisation_energies": [2.9e-15, 3e-15]}, "kT = 5 eV": {"value": 1.7e-14, "with_the_methods'_highest_and_lowest_ionisation_energies": [1.6e-14, 1.7e-14]}, "kT = 10 eV": {"value": 7.8e-14, "with_the_methods'_highest_and_lowest_ionisation_energies": [7.8e-14, 7.9e-14]}}, "on_G₀W₀'s_levels": {"G₀W₀_levels_[binding_eV,kinetic_eV,electrons,make-up]": [[7.9, 70.9, 2, "96% Rh 4d"], [8.0, 60.0, 1, "44% Rh 4d, 31% O 2p"], [8.3, 74.0, 1, "87% Rh 4d"], [8.6, 71.9, 1, "49% O 2p, 40% Rh 4d"], [9.1, 73.5, 3, "95% Rh 4d"], [9.5, 54.0, 1, "64% O 2p"], [10.3, 56.8, 1, "51% O 2p, 22% Rh 4d"], [11.2, 59.5, 2, "48% Rh 4d, 28% O 2p"], [14.3, 47.8, 2, "44% O 2p, 29% C 2p"], [14.7, 30.9, 1, "52% C 2p, 27% H 1s"], [14.8, 34.1, 1, "47% C 2p, 24% O 2p"], [14.9, 38.3, 1, "41% C 2p, 30% O 2p"], [15.1, 43.1, 1, "36% O 2p, 35% C 2p"], [21.3, 44.6, 2, "36% C 2s, 32% H 1s"], [29.3, 70.7, 2, "65% O 2s"], [54.6, 65.2, 3, "100% Rh 4p", "DFT's"], [55.7, 65.1, 2, "100% Rh 4p", "DFT's"], [57.2, 65.2, 1, "99% Rh 4p", "DFT's"], [88.7, 43.7, 2, "99% Rh 4s", "DFT's"], [280.0, 435.6, 2, "99% C 1s", "DFT's"], [521.9, 793.9, 2, "100% O 1s", "DFT's"]], "BEB_cross_section_Å²": {"8 eV": 0.0146, "10 eV": 0.751, "12 eV": 1.9, "15 eV": 3.59, "20 eV": 6.33, "30 eV": 9.8, "50 eV": 12.5, "70 eV": 13.1, "100 eV": 12.8, "200 eV": 10.5, "500 eV": 6.3, "1000 eV": 3.86}, "its_peak": {"eV": 75, "Å²": 13.1}, "BEB_rate_coefficient_for_Maxwellian_electrons_m³_per_s": {"kT = 2 eV": 9.2e-16, "kT = 3 eV": 5.4e-15, "kT = 5 eV": 2.6e-14, "kT = 10 eV": 1.1e-13}, "agreement": "Its first level, at 7.86 eV, is 2% below ωB97M-V's vertical ionisation energy without its spin–orbit shift. Its peak is 22% above that on Hartree–Fock's levels, and its rate at kT = 3 eV is 84% above theirs."}, "in_ωB97M-V": {"dipole_moment_D": 3.1, "mean_polarisability_Å³": 7.76}, "atoms_in_ωB97X-D3(BJ)_Å": "Rh 0.000 0.000 0.000; C 2.165 1.640 -0.982; O 1.398 0.484 -1.185; H 1.875 2.188 -0.073; H 2.054 2.323 -1.835; H 3.228 1.378 -0.890", "run_times": ["ωB97X-D3(BJ) relaxations of a neutral species, with its vibrations, and its single points in four functionals and with spin–orbit coupling, and its ions at that structure, its Hartree–Fock orbitals and its dipole in small fields, in PySCF (6 atoms): 1,106 s on 4 vCPUs (AMD EPYC).", "ωB97X-D3(BJ) single points of a neutral and its cation, with the neutral's Hartree–Fock orbitals and G0W0 levels, in PySCF (6 atoms): 21 s on 4 vCPUs (AMD EPYC)."]}